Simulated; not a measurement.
{"formula": "Ba5Mg2Zn", "space_group": "Pbam", "property": "relaxed structure and formation energy", "method": {"name": "r²SCAN", "program": "dft", "known_error": "On alloys and other crystals with few anions or none in our tests, it missed measured formation enthalpies by 0.05 eV per atom and volumes by 1.5% on average. Its competing phases and elements may have used any of our builds. Put on one zero, their energies agreed within 0.13 meV per atom in nine of ten, but about one magnetic run in fifty ended in another state."}, "notes": ["A learned potential took the relaxation's first steps, and DFT finished it. No distortion of lower symmetry was looked for, except any that an order of spins or orbitals brings, so the crystal may be unstable against one.", "The hull is built from a list of measured and predicted phases of these elements, in the same method. Most of those were relaxed by a learned potential and then loosely by DFT, which in a few left the potential's cell as it was.", "The states at the Fermi level are averaged over about 0.1 eV.", "A label such as Ba1 counts that element's sites, in the structure's order.", "The formation energy is relative to bcc Ba, hcp Mg and hcp Zn.", "Our list of phases has no other structure of this formula, so none was compared."], "caution": "Some of these results are doubtful; see the notes after them.", "values": {"formation_energy_eV_per_atom": -0.048, "energy_above_hull_meV_per_atom": 44, "cohesive_energy_eV_per_atom": 1.93, "band_gap_eV": 0.0, "states_at_fermi_level_per_eV_per_atom": 0.96, "unenhanced_sommerfeld_coefficient_mJ_per_K2_per_mol_of_atoms": 2.25, "density_g_per_cm3": 3.72, "volume_Å3_per_atom": 44.67, "magnetic_order": "antiferromagnetic", "kind_of_order_is_decided_in_this_method": true, "net_moment_μB_per_formula_unit": 0.0, "dimensions_of_bonding": 3, "is_polar": false, "nearest_neighbours_Å": {"Ba–Zn": 3.36, "Ba–Mg": 3.74}, "neighbours": {"Ba1": "4 Mg at 3.85 Å, 2 Zn at 3.90 Å and 8 Ba (4 at 4.29, 2 at 4.38 and 2 at 4.43 Å)", "Ba2": "1 Zn at 3.36 Å, 4 Mg (2 at 3.74 and 2 at 4.26 Å) and 8 Ba at 4.05 to 4.50 Å", "Ba3": "2 Zn at 3.59 Å, 4 Mg at 3.78 to 4.13 Å and 7 Ba at 3.86 to 4.50 Å", "Mg": "10 Ba at 3.74 to 4.26 Å", "Zn": "8 Ba (2 at 3.36, 4 at 3.59 and 2 at 3.90 Å) [cube]"}, "lowest_mixture_of_other_formulas": [{"formula": "BaMg2", "space_group": "P6_3/mmc", "share_of_atoms": 0.375, "formation_energy_eV_per_atom": -0.097, "structure_is_from": "the Materials Project"}, {"formula": "Ba2Zn", "space_group": "I4/mmm", "share_of_atoms": 0.375, "formation_energy_eV_per_atom": -0.149, "structure_is_from": "the Materials Project"}, {"formula": "Ba", "share_of_atoms": 0.25}], "energy_above_that_mixture_meV_per_atom": 44}, "structure": {"cell": {"a": 7.8, "b": 15.116, "c": 6.061}, "sites": [["Ba", "2a", 0, 0, 0], ["Ba", "4g", 0.1199, 0.2864, 0], ["Ba", "4h", 0.1599, 0.5974, 0.5], ["Mg", "4h", 0.1376, 0.8599, 0.5], ["Zn", "2c", 0, 0.5, 0]], "relaxed_in": "r²SCAN", "before_relaxation": {"source": "a calculated one from the Alexandria database", "space_group": "Pbam", "cell": {"a": 7.826, "b": 14.962, "c": 6.081}, "sites": [["Ba", "2a", 0, 0, 0], ["Ba", "4g", 0.1219, 0.2824, 0], ["Ba", "4h", 0.163, 0.599, 0.5], ["Mg", "4h", 0.1379, 0.8586, 0.5], ["Zn", "2c", 0, 0.5, 0]]}}, "notes_on_the_results": {"notes": ["Only some starts reach its moments, and DFT often gives such a metal moments that the real one lacks, so this one's may not be real."]}, "run_times": {"relaxation_and_ground_state": ["The learned potential PET-MAD, first guess at the structure, which DFT may not use (16 atoms): 12 s on 4 vCPUs (Intel Xeon).", "r²SCAN single point, 2 runs (16 atoms): 10 s (48 k-points, light settings) and 53 s (18 k-points, spin-polarised) on 4 vCPUs (AMD EPYC).", "r²SCAN single point, 8 runs (spin-polarised, light settings): from 32 s (16 atoms, 48 k-points) to 1.7 min (32 atoms, 32 k-points) on 16 vCPUs, summing to 7.3 min.", "r²SCAN relaxation, 6 runs (16 atoms): from 29 s (140 k-points, 2 steps) to 8.9 min (140 k-points, spin-polarised, 4 steps) on 16 vCPUs, summing to 18 min.", "r²SCAN single point with band energies (16 atoms, 140 k-points, bands at 84 k-points, spin-polarised): 2.7 min on 16 vCPUs (Intel Xeon).", "Together these used 7.7 vCPU-hours."]}}